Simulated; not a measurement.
{"formula": "Al", "space_group": "Fm-3m", "property": "sound speeds, the Debye temperature, and rough estimates of the thermal conductivity", "method": {"name": "Christoffel's equation for sound, starting from the crystal as relaxed in MS2", "program": "VASP 6.6.1", "run_in": "MS2", "by_quantity": ["Debye temperature, longitudinal speed of sound, transverse speed of sound: MS2, from the elastic constants"], "in_general": "The elastic constants, from strained cells in the ground state's own method, give the speeds and the Debye temperature. Cahill's model gives the conductivity of a glass, and Slack's formula a rough one for the crystal, with no scattering calculated and the anharmonicity guessed from Poisson's ratio. In our test on 51 measured crystals, with r²SCAN's elastic constants, Slack's was typically off by a factor of 2.6, either way. The ground state's own program gives the stresses. Our own scripts fit the elastic constants to them, and apply the published formulas."}, "structure": {"cell": {"a": 4.014}, "sites": [["Al", "4a", 0, 0, 0]], "relaxed_in": "MS2", "starting_structure": "a measured one from the Crystallography Open Database"}, "values": {"longitudinal_sound_speed_of_a_polycrystal_in_km/s": 6.61, "shear_sound_speed_of_a_polycrystal_in_km/s": 3.23, "Debye_mean_of_the_sound_speeds_in_km/s": 3.63, "highest_sound_speed_in_any_direction_in_km/s": 6.68, "lowest_sound_speed_in_any_direction_in_km/s": 3.08, "acoustic_impedance_of_a_polycrystal_in_MRayl": 18.3, "Debye_temperature_from_the_elastic_constants_in_K": 428, "least_lattice_thermal_conductivity_at_300_K_by_Cahill's_model_in_W/(m_K)": 0.97, "lattice_thermal_conductivity_at_300_K_by_Slack's_formula_in_W/(m_K)": null}, "notes_on_the_results": {"notes": ["Sound, from the elastic constants by VASP's MS2: in a polycrystal 6.61 km/s lengthwise and 3.23 in shear, from a bulk modulus of 82.6 GPa, a shear modulus of 29.0 GPa and a density of 2.77 g/cm³. Its acoustic impedance is 18.3 MRayl.", "The three waves' speeds in km/s are 6.52, 3.34 and 3.34 along a. Over all directions they range from 3.08 to 6.68.", "Debye temperature: 428 K, from a mean speed of 3.63 km/s, which is over the single crystal's directions and weights the slowest waves most.", "Cahill's model gives 0.97 W/(m K) at 300 K for the conductivity that its lattice would have as a glass, which is roughly the least that it could have.", "In MS2 it is a metal, whose electrons carry and scatter heat, so Slack's estimate is left out."]}, "run_times": {"this_calculation": ["The learned potential PET-OMat, finite-difference Hessian to precondition DFT's relaxation, 2 runs (1 atom): 1 to 2 s each on 4 vCPUs (Intel Xeon).", "VASP, MS2 relaxation in a fixed cell for the elastic constants, 2 runs (1 atom, 29×29×29 k-mesh, 1 step): 87 s to 1.7 min each on 16 vCPUs.", "Together these used 50 vCPU-minutes."]}}